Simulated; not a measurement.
{"formula": "Cs2GaTiCl6", "space_group": "Immm", "property": "relaxed structure and formation energy", "method": {"name": "r²SCAN+U+rVV10 (U = 1.4 eV on Ti)", "program": "dft", "known_error": "On oxides and halides with a U in our tests, it missed measured formation enthalpies by 0.03 eV per atom and volumes by 2% on average. Its competing phases and elements may have used any of our builds. Put on one zero, their energies agreed within 0.13 meV per atom in nine of ten, but about one magnetic run in fifty ended in another state."}, "notes": ["A learned potential took the relaxation's first steps, and DFT finished it. No distortion of lower symmetry was looked for, except any that an order of spins or orbitals brings, so the crystal may be unstable against one.", "The hull is built from a list of measured and predicted phases of these elements, in the same method. Most of those were relaxed by a learned potential and then loosely by DFT, which in a few left the potential's cell as it was.", "The energies of the metals with a U, and of O₂, F₂ and Cl₂, each have a shift that is fitted to measured formation enthalpies.", "A label such as Cl1 counts that element's sites, in the structure's order.", "The formation energy is relative to bcc Cs, α-Ga, Ti's fitted energy and Cl₂'s fitted energy.", "Our list of phases has no other structure of this formula, so none was compared.", "Its gap is called direct or indirect in the zone of the magnetic cell, which is twice as large as the crystal's primitive cell and folds its bands.", "In our tests on five chlorides and bromides, the gap in r²SCAN with a U was up to 1.5 eV too narrow.", "r²SCAN+U+rVV10 can choose the wrong magnetic order, or give one to a crystal that really has none.", "A U can give moments to a compound with one d electron that really has none, as it does the metal SrVO₃, and VO₂, whose ions really pair.", "With a U, an order of the d orbitals can distort a crystal far more than it really does."], "caution": "Some of these results are doubtful; see the notes after them.", "values": {"formation_energy_eV_per_atom": -1.894, "energy_above_hull_meV_per_atom": 57, "band_gap_eV": 1.81, "gap_is_direct": false, "least_direct_gap_eV": 1.83, "density_g_per_cm3": 3.38, "volume_Å3_per_atom": 29.29, "magnetic_order": "antiferromagnetic", "kind_of_order_is_decided_in_this_method": true, "net_moment_μB_per_formula_unit": 0.0, "dimensions_of_bonding": 3, "is_polar": false, "nearest_neighbours_Å": {"Ti–Cl": 2.43, "Ga–Cl": 2.83, "Cs–Cl": 3.71}, "neighbours": {"Cs": "12 Cl (2 at 3.71, 4 at 3.73 and 6 at 3.74 Å) [CsCl₁₂ cuboctahedron]", "Ga": "6 Cl (2 at 2.83 and 4 at 2.84 Å) [GaCl₆ octahedron]", "Ti": "6 Cl (4 at 2.43 and 2 at 2.45 Å) [TiCl₆ octahedron]", "Cl1": "1 Ti at 2.45 Å, 1 Ga at 2.83 Å (Ti–Cl–Ga 180°) and 4 Cs (2 at 3.71 and 2 at 3.74 Å)", "Cl2": "1 Ti at 2.43 Å, 1 Ga at 2.84 Å (Ti–Cl–Ga 179°) and 4 Cs (2 at 3.73 and 2 at 3.74 Å)"}, "lowest_mixture_of_other_formulas": [{"formula": "Cs3Ti2Cl9", "space_group": "Cmc2_1", "share_of_atoms": 0.7, "formation_energy_eV_per_atom": -2.166, "structure_is_from": "the Materials Project"}, {"formula": "CsGaCl3", "space_group": "P-1", "share_of_atoms": 0.25, "formation_energy_eV_per_atom": -1.741, "structure_is_by_analogy": true}, {"formula": "Ga", "share_of_atoms": 0.05}], "energy_above_that_mixture_meV_per_atom": 57}, "structure": {"cell": {"a": 7.419, "b": 7.472, "c": 10.568}, "sites": [["Cs", "4i", 0, 0, 0.2509], ["Ga", "2b", 0, 0.5, 0.5], ["Ti", "2d", 0.5, 0, 0.5], ["Cl", "4j", 0.5, 0, 0.2677], ["Cl", "8n", 0.2296, 0.2682, 0]], "relaxed_in": "r²SCAN+U+rVV10 (U = 1.4 eV on Ti)", "before_relaxation": {"source": "a calculated one from the Alexandria database", "space_group": "Fm-3m", "cell": {"a": 10.757}, "sites": [["Cs", "8c", 0.25, 0.25, 0.25], ["Ga", "4a", 0, 0, 0], ["Ti", "4b", 0.5, 0.5, 0.5], ["Cl", "24e", 0.2725, 0, 0]]}}, "notes_on_the_results": {"notes": ["The crystal's structure is within 0.1 Å of space group Fm-3m.", "The crystal's relaxation began in space group Fm-3m with 10 atoms in the primitive cell, and didn't keep that symmetry.", "Through its 6 Cl, Ga shares corners with 6 Ti. Through its 6 Cl, Ti shares corners with 6 Ga. That count leaves out Cs.", "The spins lie 7.4 Å or more apart and hardly couple, so they would be paramagnetic at all but the lowest temperatures.", "Occupations of the d shells' natural orbitals, out of 1 for each spin, with U = 1.4 eV on Ti: Ti, majority 0.99, 0.28, 0.25, 0.10 × 2 and minority 0.24, 0.23, 0.09 × 2, 0.07.", "The electrons with a U may settle in several states, and this is the lowest that a search found in this cell. The orbitals with a U have less symmetry than the starting structure, and the atoms were free to follow."]}, "run_times": {"relaxation_and_ground_state": ["The learned potential PET-MAD, first guess at the structure, which DFT may not use (10 atoms): 7 s on 4 vCPUs (Intel Xeon).", "r²SCAN+U+rVV10 single point (10 atoms, 3×3×3 k-mesh, spin-polarised): 78 s on 4 vCPUs (Intel Xeon).", "r²SCAN+U+rVV10 search for the lowest filling of the orbitals, 3 runs (spin-polarised, light settings): from 53 s (20 atoms, 4 k-points) to 6.0 min (10 atoms, 2×2×2 k-mesh) on 4 vCPUs (Intel Xeon), summing to 10 min.", "r²SCAN+U+rVV10 single point, 10 runs: from 12 s (10 atoms, 3×3×3 k-mesh, light settings) to 38 s (20 atoms, 16 k-points, spin-polarised, light settings) on 4 vCPUs (Intel Xeon), summing to 3.7 min.", "r²SCAN+U+rVV10 single point, 5 runs (20 atoms, spin-polarised, light settings): from 6 s (16 k-points) to 18 s (15 k-points) on 16 vCPUs, summing to 61 s.", "r²SCAN+U+rVV10 relaxation (10 atoms, 3×3×3 k-mesh, spin-polarised, 5 steps): 42 s on 4 vCPUs (Intel Xeon).", "r²SCAN+U+rVV10 relaxation, 5 runs (spin-polarised): from 10 s (10 atoms, 5×5×5 k-mesh, 2 steps) to 46 s (20 atoms, 64 k-points, 2 steps) on 16 vCPUs (Intel Xeon), summing to 1.8 min.", "r²SCAN+U+rVV10 single point with band energies, 2 runs (20 atoms, 64 k-points, spin-polarised): 46 s (bands at 35 k-points) and 61 s (bands at 61 k-points) on 16 vCPUs (Intel Xeon).", "Together these used 2.3 vCPU-hours."]}}